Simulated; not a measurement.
{"formula": "Ca3Mg4Sn4", "space_group": "Immm", "property": "optical response and colour of a metal", "method": {"name": "r²SCAN", "program": "dft", "known_error": "In our tests on 21 metals, its reflectance near 633 nm missed the measured one by 4 percentage points in the median, but by 19 to 28 in copper, TiN and AuAl₂, and in an earlier test by 38 in VN."}, "notes": ["The spectrum is that of independent particles, without local fields or spin–orbit coupling. The free electrons' damping isn't calculated, but taken as 0.1 eV. The transitions between bands are smeared by 0.1 eV, and their lifetimes, which would smooth peaks and dips, are left out.", "A reflectance is a flat surface's at normal incidence, and the colour is that of its mirror reflection in daylight. They and ε are means over polarisations. The film is free-standing and has that mean ε, and the sunlight is AM1.5G. The sphere is far smaller than the wavelength, and a value for a range is a mean over photon energy.", "The lowest plasmon is taken as the first energy at which ε₁ rises through zero with an ε₂ under 2, or under 5 if that zero is sharp. The strongest peak of energy loss can lie far higher. Over 8 eV ε₁ often grazes zero, so the plasmon can be many eV wide, and another zero could have counted. Its energy hasn't been tested against measurement."], "structure": {"cell": {"a": 4.723, "b": 7.796, "c": 15.806}, "sites": [["Ca", "2a", 0, 0, 0], ["Ca", "4j", 0.5, 0, 0.3842], ["Mg", "8l", 0, 0.3016, 0.3277], ["Sn", "4h", 0, 0.1901, 0.5], ["Sn", "4i", 0, 0, 0.219]], "relaxed_in": "r²SCAN", "starting_structure": "a calculated one from the Alexandria database"}, "values": {"unscreened_plasma_energy_of_free_electrons_eV": 1.6, "least_unscreened_plasma_energy_over_polarisations_eV": 0.87, "polarisation_of_plasmon_and_onset": "along b", "lowest_plasmon_eV": 12.29, "interband_onset_eV": null, "reflectance_percent": {"450 nm": 61, "550 nm": 60, "633 nm": 55, "650 nm": 54}, "permittivity_at_633_nm": {"ε1": 26, "ε2": 27}, "interband_ε2": {"0.5 eV": 2.1, "0.75 eV": 2.0, "1 eV": 3.1, "1.25 eV": 6.5, "1.5 eV": 11, "2 eV": 28, "3 eV": 20, "5 eV": 5.1}, "colour_CIELAB": {"L*": 81, "a*": -4, "b*": -2, "C*": 4}, "sunlight_absorbed_by_an_opaque_piece_percent": 49, "daylight_through_a_10_nm_film_percent": 11, "width_of_hyperbolic_range_eV": 0.11, "absorption_of_a_small_sphere_in_water_um2_per_um3": {"400 to 700 nm": 8.1, "700 to 1350 nm": 1.3}, "mean_interband_ε2_from_800_to_2500_nm": 4.8}, "ground_state": {"method": "r²SCAN", "program": "dft", "energy_above_hull_meV_per_atom": 14, "magnetic_order": "none"}, "notes_on_the_results": {"notes": ["The free electrons' plasma energy is 1.60 eV (1.8 along a, 1.9 along b and 0.9 along c). The plasmon is given for light polarised along b, where the crystal conducts best. That polarisation's ε₁ first rises through zero at 0.39 eV, but with an ε₂ of 9.1 that is too damped to count as a plasmon. The lowest zero that is sharp, or has little loss, is the plasmon at 12.29 eV.", "Up to 8 eV, the mean ε₂ of the transitions between bands has a local peak of 39 at 2.3 eV. For light polarised along b, the ε₂ of the transitions between bands is already over 1 at 0.3 eV, the lowest energy that is looked at, so no onset is given. A clear window, in which it stays under 1 just above the plasmon, is looked for only where the plasmon lies under 5 eV.", "At 633 nm, depending on the polarisation, it reflects 52% along a, 59% along b and 53% along c, a contrast of 7 points.", "The absorption of a small sphere of it in water has no strong, clear peak between 0.5 and 5 eV, but rises to 104 μm² per μm³ by 5 eV. The sphere's plasmon needs ε₁ near −3.5 and a small ε₂.", "From 0.3 eV, the lowest energy that is looked at, to 0.41 eV the crystal is hyperbolic: ε₁ is negative for one polarisation and positive for another, and in both larger in size than ε₂. The loss matters least at 0.30 eV, where ε is −27 + 15i along a, −15 + 14i along b and 13 + 4.6i along c. Its upper end is set by the negative ε₁, and just beyond it ε is −5.0 + 5.5i along a."]}, "run_times": {"this_property": ["r²SCAN single point with independent-particle optics (11 atoms, 192 k-points, 95 empty bands): 37 min on 4 vCPUs (AMD EPYC)."]}}